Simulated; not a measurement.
{"formula": "PtAu", "space_group": "R-3m", "property": "relaxed structure and formation energy", "method": {"name": "r²SCAN", "program": "dft", "known_error": "On alloys and other crystals with few anions or none in our tests, it missed measured formation enthalpies by 0.05 eV per atom and volumes by 1.5% on average. Its competing phases and elements may have used any of our builds. Put on one zero, their energies agreed within 0.13 meV per atom in nine of ten, but about one magnetic run in fifty ended in another state."}, "notes": ["A learned potential took the relaxation's first steps, and DFT finished it. No distortion of lower symmetry was looked for, except any that an order of spins or orbitals brings, so the crystal may be unstable against one.", "The values with spin–orbit coupling rest on a further run, with no atom moved. All the others leave it out.", "The hull is built from a list of measured and predicted phases of these elements, in the same method. Most of those were relaxed by a learned potential and then loosely by DFT, which in a few left the potential's cell as it was.", "In our tests the cohesive energies of 22 transition metals missed by 0.4 eV per atom on average, and a compound carries its elements' errors in proportion.", "The states at the Fermi level are averaged over about 0.1 eV.", "The formation energy is relative to fcc Pt and fcc Au."], "structure": {"cell": {"a": 2.828, "c": 28.274}, "sites": [["Pt", "6c", 0, 0, 0.1264], ["Au", "6c", 0, 0, 0.3764]], "relaxed_in": "r²SCAN", "before_relaxation": {"source": "a calculated one from the Alexandria database", "space_group": "R-3m", "cell": {"a": 2.848, "c": 28.622}, "sites": [["Pt", "6c", 0, 0, 0.1264], ["Au", "6c", 0, 0, 0.3766]]}}, "values": {"formation_energy_eV_per_atom": 0.03, "energy_above_hull_meV_per_atom": 30, "cohesive_energy_eV_per_atom": 4.52, "band_gap_eV": 0.0, "states_at_fermi_level_per_eV_per_atom": 0.82, "unenhanced_sommerfeld_coefficient_mJ_per_K2_per_mol_of_atoms": 1.93, "density_g_per_cm3": 19.94, "volume_Å3_per_atom": 16.32, "magnetic_order": "none", "formation_energy_with_spin_orbit_eV_per_atom": 0.022, "band_gap_with_spin_orbit_eV": 0.0, "states_at_fermi_level_with_spin_orbit_per_eV_per_atom": 0.7, "dimensions_of_bonding": 3, "is_polar": false, "nearest_neighbours_Å": {"Pt–Pt": 2.8, "Au–Au": 2.83}, "neighbours": {"Pt": "9 Pt (3 at 2.80 and 6 at 2.83 Å) and 3 Au at 2.87 Å [cuboctahedron]", "Au": "9 Au (6 at 2.83 and 3 at 2.93 Å) and 3 Pt at 2.87 Å [cuboctahedron]"}, "lowest_mixture_of_other_formulas": [{"formula": "Au", "share_of_atoms": 0.5}, {"formula": "Pt", "share_of_atoms": 0.5}], "energy_above_that_mixture_meV_per_atom": 30}, "measured": ["Measured on Au0.5Pt0.5 (alloy): band gap 0 eV (metallic, no gap)."], "notes_on_the_results": {"notes": ["Another structure of this formula, one from the Materials Project in space group R-3m too but with its atoms arranged differently, lies 6 meV per atom below the crystal. That structure has a formation energy of 0.024 eV per atom and 16.3 Å³ per atom, and is listed with 2 atoms in its primitive cell. On its own mesh of k-points, that structure's gap is zero in r²SCAN.", "No lower state came from starting with parallel or opposed spins. The first, coarse run had moments, which died in the relaxation."]}, "run_times": {"relaxation_and_ground_state": ["The learned potential PET-MAD, first guess at the structure, which DFT may not use (4 atoms): 11 s on 4 vCPUs (AMD EPYC).", "r²SCAN single point, 9 runs: from 5 s (4 atoms, 675 k-points, light settings) to 24 s (8 atoms, 361 k-points, spin-polarised, light settings) on 4 vCPUs, summing to 1.7 min.", "r²SCAN single point, 2 runs (8 atoms, 392 k-points, spin-polarised, light settings): 9 to 10 s each on 16 vCPUs (AMD EPYC).", "r²SCAN relaxation, 2 runs (4 atoms, 675 k-points, spin-polarised, 6 steps): 32 to 35 s each on 4 vCPUs (Intel Xeon).", "r²SCAN relaxation (4 atoms, 3,456 k-points, 7 steps): 12 s on 16 vCPUs (AMD EPYC).", "r²SCAN single point with band energies (4 atoms, 784 k-points, bands at 338 k-points): 39 s on 4 vCPUs (Intel Xeon).", "r²SCAN single point with density of states (4 atoms, 2,000 k-points): 24 s on 4 vCPUs (Intel Xeon).", "r²SCAN+SOC single point with density of states (4 atoms, 2,000 k-points): 26 s on 16 vCPUs (Intel Xeon).", "Together these used 31 vCPU-minutes."]}}